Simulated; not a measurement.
{"formula": "Ni6SiTe2", "space_group": "I4mm", "property": "Bader charges", "method": {"name": "r²SCAN, with Bader's analysis of the density", "program": "our DFT code", "known_error": "In our tests on over 100 crystals, our DFT code's and VASP's mean charges of an element differed by 0.01 e in the median, and by about 0.3 e at most, in perchlorates, where our DFT code's match a calculation with all the electrons."}, "notes": ["Sites are numbered by element in the order of the structure's list, and are given only where an element's atoms differ by 0.05 e or more.", "A Bader charge is not an oxidation state: in a salt it's usually smaller, and in an alloy it also counts how the atoms share the space.", "Our own script averages the atoms' charges, and gives any maximum of the density on a bond between two like atoms of a non-metal or metalloid to those atoms.", "Electrons between the atoms, as in an electride, count as an atom's unless the density has a maximum there.", "The values leave out spin–orbit coupling."], "caution": "The crystal's structure or ground state is in some doubt; see the notes after the results.", "structure": {"cell": {"a": 3.698, "c": 18.568}, "sites": [["Ni", "2a", 0, 0, 0], ["Ni", "2a", 0, 0, 0.3092], ["Ni", "4b", 0, 0.5, 0.0835], ["Ni", "4b", 0, 0.5, 0.4159], ["Si", "2a", 0, 0, 0.499], ["Te", "2a", 0, 0, 0.173], ["Te", "2a", 0, 0, 0.8195]], "relaxed_in": "r²SCAN", "starting_structure": "a calculated one, made by putting other elements into a structure from the Materials Project or the Crystallography Open Database and relaxing it with the learned potential PET-OMat"}, "values": {"mean_charges_e": {"Ni": -0.04, "Si": 0.44, "Te": -0.08}, "charges_of_unlike_sites_e": {"Ni1": -0.03, "Ni2": 0.08, "Ni3": -0.06, "Ni4": -0.09}, "mean_basin_volumes_Å3": {"Ni": 11.2, "Si": 11.2, "Te": 24.2}}, "ground_state": {"method": "r²SCAN", "program": "our DFT code", "energy_above_hull_meV_per_atom": 54, "magnetic_order": "ferromagnetic", "kind_of_order_is_decided_in_this_method": false}, "notes_on_the_results": {"notes": ["The remaining notes are on the crystal's structure and ground state.", "The magnetic order is undecided, since the lowest states are too close to rank with confidence. DFT often gives a metal weak moments that the real one lacks, so this one's may not be real."]}, "run_times": {"this_property": ["Our DFT code, r²SCAN single point with Bader charges (9 atoms, 675 k-points, spin-polarised): 4.7 min on 4 vCPUs (AMD EPYC)."]}}